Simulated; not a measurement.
{"subject": "Diffusion of one Ag adatom on monolayer WSe₂ under 3% of biaxial tension", "series": ["Adatoms on monolayer WSe₂ under 3% of biaxial tension, in which the adatom changes", "Ag adatoms on monolayer WSe₂, under strain, in which the biaxial strain changes"], "substrate": "The cell has W₁₆Se₃₂ and one adatom, in 13.59 × 13.59 Å at 60°, and is 18.8 Å high. The sheet is free-standing, with no atom held, and its unstrained r²SCAN+rVV10 lattice constant is 3.299 Å. The clean slab was relaxed in each semilocal method, also from one random shake, which found nothing lower by over 0.02 eV.", "method": {"r²SCAN+rVV10": "Plane-wave PAW in the DFT code, with a cutoff of 450 eV (the middle of a smooth one), 2 × 2 k-points centred on Γ, Gaussian smearing of 0.01 eV extrapolated to zero, and a dipole correction. Spin is collinear, with a free moment. Each site and saddle is converged to 0.03 eV/Å on DFT's own forces, and each saddle's DFT curvature along its path is negative or nearly zero, unless a doubt says otherwise. Forces had an SCF tolerance of 1e-6 eV an atom, which is looser than the default. Each energy had the default, and the program's search for lower electronic states.", "rev-vdW-DF2": "Converged in the same way at its own lattice constant (+0.2%), with a cutoff of 420 eV. Its points began at r²SCAN+rVV10's, and it had no search of its own for other sites or paths.", "PBEsol": "Converged in the same way at its own lattice constant (-0.9%), with a cutoff of 420 eV. Its points began at r²SCAN+rVV10's, and it had no search of its own for other sites or paths.", "HSE06+D3(BJ)": "Single points on r²SCAN+rVV10's structures, at 420 eV, with the search for lower electronic states. D3 has its published weights, under which its coefficients can jump along a path, so the barriers are HSE06's without it. Only each route's highest saddle was repeated.", "search": "The learned potential PET-MAD-S v1.6.0 and then PET-OMat-S v1.0.0, corrected to this case's 16 r²SCAN+rVV10 points, proposed the structures. From 7 unlike places it found 2 sites and traced 2 paths between sites. Exchange with the surface's atoms isn't covered. Every energy here is DFT's, but which sites a saddle joins, and the stability of each point in other directions, rest on that corrected potential.", "left_out": "The energies have no zero-point or thermal part, and no spin–orbit coupling. The cell is neutral, and the surface has no defects but those named."}, "known_errors": ["Against 87 measured barriers on flat faces, mostly of metals, r²SCAN+rVV10's median error is 26% (0.08 eV), more often too high than too low, which misses our mark of 20%. Between cases that share an adatom or a substrate and differ by over 0.1 eV, it has the right order in 169 of 186 pairs, with a mean error of 47% of the mean difference. The measurements have errors too, and those of different laboratories sometimes differ severalfold. Only 9 of them aren't on metals (Ge(001), Si(001), TiO2(110), graphene), and there the median error is 31% (0.09 eV), or 26% in PBEsol.", "Against 26 measured adsorption energies of metal atoms, nearly all on metals, r²SCAN+rVV10's median error is 26% (0.53 eV; always guessing the measured median gives 15%), and it binds too strongly in 21. That misses our mark of 10%.", "A harder search from other starts, begun on another potential, was made for 10 random cases of this sort. It changed 1 of 8 barriers by over 0.03 eV (+0.03 eV), and 1 more had a value in only one of the searches. Rearranged structures are only met by chance, and it met one over 0.1 eV below the usual search's lowest in none of those cases. In one its lowest site was 0.4 eV (15%) higher.", "In 5 random cases on sheets, a wider cell changed barriers by a mean of 0.01 eV (2% of their mean size) and at most 0.02 eV, and adsorption energies by a mean of 0.03 eV (1% of their mean size) and at most 0.08 eV. In 1 case the larger cell gave no barrier."], "meanings": "An adsorption energy is from the clean slab and the free atom, and is negative where the atom binds. A barrier for hopping is the highest saddle on the lowest route that was found from the adatom's lowest site to a copy of it, less that site's energy. A structure counts as rearranged, and not as a site, if an atom of the slab has left its place, or if the adatom lies over 2 Å below where it would touch the slab from above (by covalent radii).", "energies_eV": {"barrier for hopping, in the easiest direction": {"r²SCAN+rVV10": 0.069, "rev-vdW-DF2": 0.062, "PBEsol": 0.081, "HSE06": 0.048}, "adsorption energy": {"r²SCAN+rVV10": -0.734, "rev-vdW-DF2": -0.608, "PBEsol": -0.721, "HSE06+D3(BJ)": -0.761}}, "agreement_between_methods": ["The barrier for hopping spans 0.033 eV among these 4 methods, or 51% of their mean size.", "The adsorption energy spans 0.153 eV among these 4 methods, or 22% of their mean size.", "They agree on the sign of each energy that more than one of them gives."], "rates_per_second": {"about": "At 25, 100, 250 and 400 °C, for crossing one copy of that saddle from the site that its barrier counts from, by transition-state theory with no tunnelling or recrossing. Every method takes r²SCAN+rVV10's prefactors, which treat the adatom alone, on a held slab, as a quantum harmonic oscillator. The prefactors haven't been checked against measurements, and an error of 0.1 eV in a barrier changes a rate 49-fold at 25 °C and 5.6-fold at 400 °C.", "hopping, in the easiest direction": {"prefactor": "8.7e11, 8.7e11, 8.7e11, 8.7e11 (from vibrations of 1.0, 1.0 and 2.1 THz at the site, and 1.2 and 2.1 THz across the saddle)", "note": "The barrier is under 3 kT from 25 °C in r²SCAN+rVV10, rev-vdW-DF2 and HSE06, and from 100 °C in PBEsol. The motion is then no longer by separate hops, and the rate is only a scale.", "r²SCAN+rVV10": "5.9e10, 1.0e11, 1.9e11, 2.6e11", "rev-vdW-DF2": "7.8e10, 1.3e11, 2.2e11, 3.0e11", "PBEsol": "3.7e10, 7.0e10, 1.4e11, 2.1e11", "HSE06": "1.3e11, 2.0e11, 3.0e11, 3.8e11", "fastest_over_slowest": "3.6, 2.8, 2.1, 1.8"}}, "routes_in_r²SCAN+rVV10": {"barrier for hopping, in the easiest direction": "Routes of this height span the whole plane. On the corrected potential one of them has 2 moves, of 2.0 and 2.0 Å, and advances by (-1.7, 2.9) Å."}, "sites_and_saddles_in_r²SCAN+rVV10": {"lowest site": {"place": "a hexagon's centre", "nearest_neighbours_A": "3 Se at 2.87", "height_over_the_clean_slab's_outermost_atom_A": 2.11, "most_displaced_atom_of_the_slab": "W, by 0.01 Å", "adatom's_Bader_charge_e": 0.14, "adatom's_Hirshfeld_moment_muB": 0.52, "cell's_moment_muB": 1.0, "highest_filled_and_lowest_empty_level_at_the_sampled_k_points_from_the_vacuum_eV": {"r²SCAN+rVV10": [-4.28, -3.85], "HSE06+D3(BJ)": [-4.21, -3.61]}, "atoms_around_the_adatom_A": "Ag 0.00 0.00 0.00; Se -1.70 -0.98 -2.09; Se 0.00 1.96 -2.09; Se 1.70 -0.98 -2.09; W -1.70 0.98 -3.73; W 0.00 -1.96 -3.73; W 1.70 0.98 -3.73"}, "saddle of the hop": {"energy_over_the_lowest_site_eV": 0.069, "place": "0.7 Å from the site above W", "nearest_neighbours_A": "2 Se at 2.79", "height_over_the_clean_slab's_outermost_atom_A": 2.19, "most_displaced_atom_of_the_slab": "Se, by 0.01 Å", "adatom's_Bader_charge_e": 0.11, "adatom's_Hirshfeld_moment_muB": 0.58, "cell's_moment_muB": 1.0, "highest_filled_and_lowest_empty_level_at_the_sampled_k_points_from_the_vacuum_eV": {"r²SCAN+rVV10": [-4.34, -3.92], "HSE06+D3(BJ)": [-4.26, -3.67]}, "adatom's_rough_share_of_the_motion_along_the_path": 0.98, "atoms_around_the_adatom_A": "Ag 0.00 0.00 0.00; Se 0.63 -1.60 -2.19; Se -1.07 1.35 -2.19; Se 2.33 1.35 -2.18; Se -2.76 -1.59 -2.18; W 0.63 0.37 -3.82"}, "other site 1": {"energy_over_the_lowest_site_eV": 0.048, "place": "the site above W", "nearest_neighbours_A": "3 Se at 2.87, 1 W at 3.73", "height_over_the_clean_slab's_outermost_atom_A": 2.1, "most_displaced_atom_of_the_slab": "Se, by 0.01 Å", "adatom's_Bader_charge_e": 0.13, "adatom's_Hirshfeld_moment_muB": 0.55, "cell's_moment_muB": 1.0, "highest_filled_and_lowest_empty_level_at_the_sampled_k_points_from_the_vacuum_eV": {"r²SCAN+rVV10": [-4.31, -3.92]}, "atoms_around_the_adatom_A": "Ag 0.00 0.00 0.00; Se -1.70 0.98 -2.09; Se 1.71 0.98 -2.09; Se 0.00 -1.97 -2.09; W 0.00 0.00 -3.73; Se 0.00 3.93 -2.09; Se -3.40 -1.97 -2.09; Se 3.41 -1.97 -2.09"}}, "clean_surface": {"band_edges_on_a_Γ_centred_3x3_mesh_from_the_vacuum_eV": {"r²SCAN+rVV10": [-5.46, -4.14], "HSE06+D3(BJ)": [-5.61, -3.97]}, "the_same_at_the_k_points_of_the_adatom's_runs,_which_can_miss_the_edges": {"r²SCAN+rVV10": [-5.46, -3.9], "HSE06+D3(BJ)": [-5.64, -3.7]}}, "free_atom": {"moment_muB": {"r²SCAN+rVV10": 1.0, "rev-vdW-DF2": 1.0, "PBEsol": 1.0, "HSE06+D3(BJ)": 1.0}}, "run_times": ["r²SCAN+rVV10 scan of a sheet's lattice constant in the DFT code (3 atoms): 15 s on 8 vCPUs (AMD EPYC).", "r²SCAN+rVV10 relaxation of a clean slab (48 atoms): 186 s on 16 vCPUs (AMD EPYC).", "search for sites and paths on the learned potential PET-MAD-S v1.6.0 (49 atoms): 54 s on 8 vCPUs (AMD EPYC).", "r²SCAN+rVV10 single points that steer the search in the DFT code, 5 runs (49 atoms): 9 to 12 s each on one H100.", "search for sites and paths on the learned potential PET-OMat-S v1.0.0, corrected to the DFT points so far, 3 runs (49 atoms): 78 to 88 s each on 8 vCPUs (AMD EPYC).", "r²SCAN+rVV10 points that settle a minimum, and its search for lower states, in the DFT code, 2 runs (49 atoms): 26 to 28 s each on one H100.", "r²SCAN+rVV10 points that settle a saddle, and its search for lower states, in the DFT code (49 atoms): 34 s on one H100.", "r²SCAN+rVV10 single point of a clean slab, with the search for lower states, in the DFT code (48 atoms): 352 s on 16 vCPUs (Intel Xeon).", "r²SCAN+rVV10 states of a free atom in the DFT code (1 atoms): 28 s on 8 vCPUs (AMD EPYC).", "r²SCAN+rVV10 single point of a clean slab, for its band edges, in the DFT code (48 atoms): 9 s on one H200.", "r²SCAN+rVV10 single points for the adatom's vibrations in the DFT code, 2 runs (49 atoms): 23 to 24 s each on one H100.", "rev-vdW-DF2 scan of a sheet's lattice constant in the DFT code (3 atoms): 22 s on 8 vCPUs (AMD EPYC).", "rev-vdW-DF2 relaxation of a clean slab, 2 runs (48 atoms): 13 to 69 s each on 16 vCPUs (AMD EPYC).", "rev-vdW-DF2 single point of a clean slab, with the search for lower states, in the DFT code (48 atoms): 51 s on 16 vCPUs (AMD EPYC).", "rev-vdW-DF2 states of a free atom in the DFT code (1 atoms): 23 s on 8 vCPUs (AMD EPYC).", "rev-vdW-DF2 points that settle a minimum, and its search for lower states, in the DFT code, 2 runs (49 atoms): 21 to 28 s each on one H100.", "rev-vdW-DF2 points that settle a saddle, and its search for lower states, in the DFT code (49 atoms): 23 s on one H100.", "PBEsol scan of a sheet's lattice constant in the DFT code (3 atoms): 18 s on 8 vCPUs (AMD EPYC).", "PBEsol relaxation of a clean slab, 2 runs (48 atoms): 8 to 54 s each on 16 vCPUs (AMD EPYC).", "PBEsol single point of a clean slab, with the search for lower states, in the DFT code (48 atoms): 47 s on 16 vCPUs (AMD EPYC).", "PBEsol states of a free atom in the DFT code (1 atoms): 9 s on 8 vCPUs (AMD EPYC).", "PBEsol points that settle a minimum, and its search for lower states, in the DFT code, 2 runs (49 atoms): 20 to 25 s each on one H100.", "PBEsol points that settle a saddle, and its search for lower states, in the DFT code (49 atoms): 25 s on one H100.", "HSE06+D3(BJ) single point of a clean slab, with the search for lower states, in the DFT code (48 atoms): 40 s on one H200.", "HSE06+D3(BJ) states of a free atom in the DFT code (1 atoms): 20 s on 8 vCPUs (AMD EPYC).", "HSE06+D3(BJ) single point of a clean slab, for its band edges, in the DFT code (48 atoms): 11 s on one H200.", "HSE06+D3(BJ) single points, with the search for lower states, in the DFT code (49 atoms): 58 s on one H100."]}